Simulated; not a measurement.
{"formula": "SnGe2O4", "space_group": "P4_2/mbc", "property": "Mössbauer parameters", "of": {"nucleus": "119Sn"}, "method": {"name": "r²SCAN", "program": "dft", "known_error": "In our tests its isomer shifts missed 27 measured ones by 0.12 mm/s on average, and its splittings were typically a quarter off, and too large for tin(II)."}, "notes": ["The parameters are for atoms at rest. Velocities are for the γ ray of 23.87 keV. The splitting has the sign of eQVzz, for the excited level's tabulated quadrupole moment Q of −132 mb (Stone, IAEA, INDC(NDS)-0833, 2021).", "The isomer shift is against CaSnO₃ or SnO₂, from the density at the nucleus by a straight line that is fitted to the measured shifts of 27 sites. How well it ranks similar crystals hasn't been tested.", "Spin–orbit coupling is left out, which can move the gradients at and beside Sn. In our tests it moved some heavy elements' by next to nothing, and Bi's in Bi₂Se₃ by over half.", "Where the asymmetry is near 1, the signs and Vzz's axis say little.", "The remaining notes are on the crystal's structure and ground state.", "The gap in r²SCAN is typically 20 to 30% too narrow, by our tests."], "values": {"sites": {"Sn": {"isomer_shift_mm_per_s": 0.17, "quadrupole_splitting_mm_per_s": -0.23, "Vzz_1e21_V_per_m2": 2.55, "asymmetry": 0.82, "Vzz_axis": "at right angles to c"}}}, "structure": {"cell": {"a": 8.339, "c": 6.073}, "sites": [["Sn", "4d", 0, 0.5, 0.25], ["Ge", "8h", 0.1585, 0.1711, 0], ["O", "8g", 0.3236, 0.8236, 0.25], ["O", "8h", 0.1082, 0.6269, 0]], "relaxed_in": "r²SCAN", "starting_structure": "a guess, made by putting other elements into another crystal's structure, and relaxing or resizing it with learned potentials"}, "ground_state": {"method": "r²SCAN", "program": "dft", "energy_above_hull_meV_per_atom": 142, "magnetic_order": "none"}, "notes_on_the_results": {"notes": ["By Löwdin's projections, Sn's valence shell holds 0.83 s and 1.49 p electrons, of which the p orbital along the axis of Vzz holds 0.49 electrons, and the two across it 0.50 each on average. These counts move charge from anions to cations, so they compare only between sites with like neighbours, and to about 0.03 electron. In our tests an imbalance of under 0.2 electron followed the gradient poorly. In a few test crystals an s electron was worth about +3.6 mm/s of shift, and a p electron −0.4."]}, "run_times": {"this_property": ["r²SCAN single point with electric field gradients (28 atoms, 96 k-points): 24 s on 4 vCPUs (AMD EPYC).", "r²SCAN single point (28 atoms, 96 k-points): 37 s on 4 vCPUs (AMD EPYC).", "Together these used 4.1 vCPU-minutes."]}}